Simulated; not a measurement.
{"formula": "AgAu5Sn6", "space_group": "C2/m", "property": "Bader charges", "method": {"name": "r²SCAN, with Bader's analysis of the density", "program": "our DFT code", "known_error": "In our tests on over 100 crystals, our DFT code's and VASP's mean charges of an element differed by 0.01 e in the median, and by about 0.3 e at most, in perchlorates, where our DFT code's match a calculation with all the electrons."}, "notes": ["A Bader charge is not an oxidation state: in a salt it's usually smaller, and in an alloy it also counts how the atoms share the space.", "Our own script averages the atoms' charges, and gives any maximum of the density on a bond between two like atoms of a non-metal or metalloid to those atoms.", "Electrons between the atoms, as in an electride, count as an atom's unless the density has a maximum there.", "The values leave out spin–orbit coupling."], "structure": {"cell": {"a": 7.968, "b": 11.078, "c": 6.378, "beta": 105.56}, "sites": [["Ag", "2a", 0, 0, 0], ["Au", "2d", 0, 0.5, 0.5], ["Au", "4g", 0, 0.3178, 0], ["Au", "4h", 0, 0.1462, 0.5], ["Sn", "4i", 0.271, 0, 0.7706], ["Sn", "8j", 0.2364, 0.3268, 0.732]], "relaxed_in": "r²SCAN", "starting_structure": "a calculated one from the Alexandria database"}, "values": {"mean_charges_e": {"Ag": -0.17, "Au": -0.75, "Sn": 0.66}, "mean_basin_volumes_Å3": {"Ag": 21.8, "Au": 24.7, "Sn": 21.0}}, "ground_state": {"method": "r²SCAN", "program": "our DFT code", "energy_above_hull_meV_per_atom": 81, "magnetic_order": "none"}, "run_times": {"this_property": ["Our DFT code, r²SCAN single point with Bader charges (12 atoms, 392 k-points): 44 s on 16 vCPUs (Intel Xeon)."]}}